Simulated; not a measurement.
{"formula": "Mg4PdAu5", "space_group": "P4/mmm", "property": "plasma frequency and Fermi velocity", "method": {"name": "r²SCAN", "program": "The DFT code and BoltzTraP2 26.3.1", "known_error": "In our tests on 28 metals, its plasma frequencies missed the measured ones by 13% in the median and were mostly too high, most of all in the magnets Fe and FeSn, at 1.7 and 2.6 times the measured."}, "notes": ["BoltzTraP2 interpolated the bands from 1965 irreducible k-points. The sums over the Fermi surface are at 300 K, without spin–orbit coupling. The plasma frequency is Drude's, unscreened. All electrons are taken to have one mean free path λ, which isn't calculated. Correlations that make electrons heavier are left out."], "structure": {"cell": {"a": 3.344, "c": 15.4}, "sites": [["Mg", "2g", 0, 0, 0.1906], ["Mg", "2g", 0, 0, 0.3976], ["Pd", "1a", 0, 0, 0], ["Au", "1d", 0.5, 0.5, 0.5], ["Au", "2h", 0.5, 0.5, 0.0982], ["Au", "2h", 0.5, 0.5, 0.2956]], "relaxed_in": "r²SCAN", "starting_structure": "a calculated one from the Alexandria database"}, "values": {"plasma_frequency_eV": 7.23, "rms_fermi_velocity_1e5_m_per_s": 10.7, "resistivity_times_mean_free_path_1e-16_ohm_m2": 10.7, "lowest_plasma_frequency_eV": 7.15, "highest_plasma_frequency_eV": 7.39, "resistivity_times_mean_free_path_along_best_axis_1e-16_ohm_m2": 10.5, "resistivity_times_mean_free_path_along_worst_axis_1e-16_ohm_m2": 10.9}, "ground_state": {"method": "r²SCAN", "program": "dft", "energy_above_hull_meV_per_atom": 54, "magnetic_order": "none"}, "notes_on_the_results": {"notes": ["The plasma frequency is 7.15 eV in the ab plane and 7.39 along c, with a root mean square of 7.23. On their own k-mesh, these sums have 0.30 states per eV and atom at the Fermi level.", "The resistivity times λ is 10.5 × 10⁻¹⁶ Ω m² in the ab plane and 10.9 along c, with a harmonic mean of 10.7.", "The remaining notes are on the crystal's structure and ground state.", "Another structure of this formula, one from Alexandria in space group C2/m, lies 23 meV per atom below the crystal."]}, "run_times": {"this_property": ["r²SCAN single point with band energies (10 atoms, 288 k-points, bands at 56 k-points): 36 s on 4 vCPUs (Intel Xeon).", "r²SCAN single point with band energies, 9 runs (10 atoms, 288 k-points): from 10 s (bands at 320 k-points) to 45 s (bands at 982 k-points) on 16 vCPUs, summing to 2.6 min.", "BoltzTraP2, band interpolation and Boltzmann transport, 5 runs (10 atoms, 6 bands): from 12 s (304 irreducible k-points) to 45 s (1,965 irreducible k-points) on 4 vCPUs (AMD EPYC), summing to 1.7 min.", "Together these used 51 vCPU-minutes."]}}